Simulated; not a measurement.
{"material": "Mo(110) on LaGaO₃(120) (orthorhombic perovskite structure)", "family": "metal films on ceramics with which they would react", "design": {"metal": "Mo(110)", "substrate": "LaGaO3(120)"}, "interface": "Mo(110) on LaGaO₃(120) (orthorhombic perovskite structure)", "metal_structure": "bcc", "model": "A clean film on a clean face, at 0 K. It is strained to a common cell with at least six of its atoms to a layer, and never to a smaller one or a multiple of that, even where the two lattices match, so it usually meets the face at many different sites. The work of adhesion is the work to part them, or twice the metal's surface energy if that is less. The contact angle follows from it by the Young–Dupré equation.", "method": "r²SCAN+rVV10 with PAW at 450 eV, in the DFT code. The learned potential PET-MAD searched for the face's reconstruction and the film's placing, and DFT relaxed the lowest that it found, with the ceramic's lower half held and the film's outer layers rigid. There is no dipole correction. Each material's crystal and surface energy, and an insulator's band edges, were calculated once beforehand, and aren't among this design's timed runs.", "check_against_measurements": {"summary": "This method failed its check. On 45 pairs that would react, changes in the work of adhesion were 1.3 J/m² from those of liquid drops, mostly read at second hand, where 0.45 was allowed and predicting none gives 0.94. Under half of the large changes had the right sign. The drops' works were divided by 0.78, for temperature. A real drop lies on the products of its reaction, while this film lies on the unreacted crystal. The angle was not scored, and the height and any barrier are unchecked.", "properties": {}}, "known_limit": "The work to part is the strained film's, while the metal's surface energy is the unstrained one. The contact angle, the cap on the work of adhesion and any interface energy therefore mix the two, and may be biased where the strain changes the film's area by over 5%, as it does in this cell. The size of that bias wasn't calculated.", "caution": "Some of these results are doubtful; see the notes after them.", "work_of_adhesion_J_per_m2": 2.17, "work_to_part_J_per_m2": 2.17, "work_to_part_before_sides_relax_J_per_m2": 4.8, "work_to_part_by_PET_MAD_J_per_m2": 1.53, "given_back_as_sides_relax_J_per_m2": {"film": 0.27, "ceramic": 2.36}, "contact_angle_degrees": 111, "metal_surface_energy_J_per_m2": 3.37, "ceramic_surface_energy_mean_of_both_faces_J_per_m2": 1.56, "first_layer_above_highest_ceramic_atom_angstrom": 1.27, "first_layer_to_nearest_ceramic_atom": {"Mo–O": {"least_angstrom": 2.04, "mean_angstrom": 2.48, "film_atoms": 10, "film_atoms_near_the_least": 7, "near_means_within_angstrom": 0.35}, "Mo–La": {"least_angstrom": 2.84, "mean_angstrom": 3.58, "film_atoms": 10, "film_atoms_near_the_least": 2, "near_means_within_angstrom": 0.35}, "Mo–Ga": {"least_angstrom": 2.63, "mean_angstrom": 3.23, "film_atoms": 10, "film_atoms_near_the_least": 4, "near_means_within_angstrom": 0.35}}, "in_the_top_angstrom_of_a_cell_of_the_bare_face": "2 O and 1 La", "area_angstrom2": 74.0, "film_principal_strains": [0.0693, -0.0102], "angle_as_laid_between_film_shortest_in_plane_bond_and_face_shortest_repeat_degrees": 0.0, "k_mesh": [5, 2, 1], "electron_barrier_with_HSE06_edges_eV": 1.79, "ceramic_HSE06_gap_on_its_mesh_eV": 5.53, "barrier_range_over_the_middle_atoms_eV": 0.68, "barrier_definition": "The bulk's HSE06 conduction edge, lined up on the electrostatic potential at the slab's middle atoms, less the slab's r²SCAN+rVV10 Fermi level. The range is the span of those atoms' line-ups. That span is between single sites of a thin, relaxed slab, and isn't the mean's error. In 173 test designs the innermost atoms alone moved the mean by at most about 0.25 eV.", "bulk_HSE06_and_r2SCAN_edges_seconds_on_16_CPUs": 175, "crystals": ["LaGaO₃ is indexed in Pnma, with a = 5.481 Å, b = 7.755 Å, c = 5.508 Å, as DFT relaxed it. It started from the Crystallography Open Database's entry 1526869, which PET-MAD relaxed first."], "structure_relaxed_by_PET_MAD": {"cell_angstrom": [[0.0, 5.508, 0.0], [-13.428, 0.0, 0.0], [0.0, 0.0, 28.673]], "elements": ["O", "O", "La", "O", "Ga", "Ga", "O", "La", "O", "O", "O", "O", "La", "O", "Ga", "Ga", "O", "La", "O", "O", "O", "O", "La", "O", "Ga", "Ga", "O", "La", "O", "O", "O", "O", "La", "O", "Ga", "Ga", "O", "La", "O", "O", "O", "O", "La", "O", "Ga", "Ga", "O", "La", "O", "O", "O", "O", "La", "O", "Ga", "Ga", "O", "La", "O", "O", "Mo", "Mo", "Mo", "Mo", "Mo", "Mo", "Mo", "Mo", "Mo", "Mo", "Mo", "Mo", "Mo", "Mo", "Mo", "Mo", "Mo", "Mo", "Mo", "Mo", "Mo", "Mo", "Mo", "Mo", "Mo", "Mo", "Mo", "Mo", "Mo", "Mo", "Mo", "Mo", "Mo", "Mo", "Mo", "Mo", "Mo", "Mo", "Mo", "Mo"], "positions_angstrom": [[-12.5, 0.548, 5.5], [-5.732, 4.667, 5.714], [-1.047, 5.444, 6.384], [-7.574, 2.326, 6.558], [-11.152, 5.506, 6.522], [-4.421, 0.019, 6.577], [-0.87, 3.146, 6.55], [-7.69, 0.042, 6.486], [-3.196, 1.364, 6.61], [-9.814, 4.277, 6.776], [-10.318, 1.453, 7.332], [-3.433, 4.195, 7.437], [-12.398, 2.671, 7.899], [-5.589, 0.497, 8.012], [-2.248, 2.703, 7.809], [-8.956, 2.759, 7.796], [-12.283, 5.054, 8.016], [-5.59, 2.873, 7.903], [-1.051, 1.226, 8.467], [-7.623, 4.105, 8.588], [-8.114, 1.268, 8.983], [-1.228, 4.042, 9.093], [-10.095, 0.018, 9.54], [-3.394, 2.343, 9.405], [-6.724, 0.02, 9.611], [-0.018, 5.489, 9.59], [-10.064, 3.145, 9.445], [-3.258, 5.47, 9.649], [-12.252, 1.498, 10.022], [-5.337, 4.251, 10.165], [-5.871, 1.512, 10.609], [-12.42, 4.223, 10.69], [-7.914, 2.743, 10.988], [-1.167, 0.35, 11.114], [-11.186, 2.792, 11.036], [-4.468, 2.738, 11.041], [-7.738, 5.158, 11.242], [-1.062, 2.775, 11.089], [-9.973, 1.355, 11.67], [-3.146, 4.002, 11.774], [-3.615, 1.256, 12.057], [-10.109, 4.107, 12.018], [-5.716, 0.09, 12.8], [-12.164, 2.485, 12.888], [-2.2, 0.04, 12.787], [-8.927, 5.47, 12.79], [-5.481, 3.118, 12.944], [-12.334, 5.495, 12.834], [-7.759, 1.514, 13.237], [-0.908, 4.147, 13.236], [-1.231, 1.528, 13.445], [-7.974, 4.154, 13.801], [-3.255, 2.87, 14.002], [-10.268, 0.206, 14.239], [-6.754, 2.831, 14.406], [-0.083, 2.749, 14.312], [-3.325, 5.328, 14.399], [-9.954, 2.631, 13.963], [-6.229, 0.459, 15.324], [-12.634, 5.379, 15.337], [-18.866, 7.413, 16.634], [-16.164, 8.422, 16.841], [-18.881, 4.555, 16.597], [-16.242, 5.598, 16.449], [-13.447, 6.83, 16.619], [-10.735, 8.007, 16.806], [-13.46, 9.53, 16.656], [-10.773, 5.333, 16.336], [-21.466, 6.247, 16.533], [-21.612, 9.01, 16.67], [-20.196, 8.19, 18.715], [-17.499, 9.294, 18.78], [-20.196, 5.43, 18.701], [-17.509, 6.488, 18.726], [-14.833, 7.6, 18.775], [-12.134, 8.776, 18.75], [-14.815, 4.884, 18.736], [-12.14, 6.001, 18.732], [-9.451, 7.074, 18.74], [-9.448, 4.389, 18.728], [-18.85, 7.358, 20.95], [-16.164, 8.46, 20.95], [-18.85, 4.605, 20.95], [-16.164, 5.706, 20.95], [-13.478, 6.808, 20.95], [-10.793, 7.909, 20.95], [-13.478, 9.561, 20.95], [-10.793, 5.155, 20.95], [-21.535, 6.257, 20.95], [-21.535, 9.011, 20.95], [-20.193, 8.185, 23.173], [-17.507, 9.286, 23.173], [-20.193, 5.431, 23.173], [-17.507, 6.532, 23.173], [-14.821, 7.634, 23.173], [-12.136, 8.735, 23.173], [-14.821, 4.88, 23.173], [-12.136, 5.982, 23.173], [-9.45, 7.083, 23.173], [-9.45, 4.329, 23.173]]}, "structure_relaxed_by_DFT": {"cell_angstrom": [[0.0, 5.508, 0.0], [-13.428, 0.0, 0.0], [0.0, 0.0, 28.673]], "elements": ["O", "O", "La", "O", "Ga", "Ga", "O", "La", "O", "O", "O", "O", "La", "O", "Ga", "Ga", "O", "La", "O", "O", "O", "O", "La", "O", "Ga", "Ga", "O", "La", "O", "O", "O", "O", "La", "O", "Ga", "Ga", "O", "La", "O", "O", "O", "O", "La", "O", "Ga", "Ga", "O", "La", "O", "O", "O", "O", "La", "O", "Ga", "Ga", "O", "La", "O", "O", "Mo", "Mo", "Mo", "Mo", "Mo", "Mo", "Mo", "Mo", "Mo", "Mo", "Mo", "Mo", "Mo", "Mo", "Mo", "Mo", "Mo", "Mo", "Mo", "Mo", "Mo", "Mo", "Mo", "Mo", "Mo", "Mo", "Mo", "Mo", "Mo", "Mo", "Mo", "Mo", "Mo", "Mo", "Mo", "Mo", "Mo", "Mo", "Mo", "Mo"], "positions_angstrom": [[-12.5, 0.548, 5.5], [-5.732, 4.667, 5.714], [-1.047, 5.444, 6.384], [-7.574, 2.326, 6.558], [-11.152, 5.506, 6.522], [-4.421, 0.019, 6.577], [-0.87, 3.146, 6.55], [-7.69, 0.042, 6.486], [-3.196, 1.364, 6.61], [-9.814, 4.277, 6.776], [-10.318, 1.453, 7.332], [-3.433, 4.195, 7.437], [-12.398, 2.671, 7.899], [-5.589, 0.497, 8.012], [-2.248, 2.703, 7.809], [-8.956, 2.759, 7.796], [-12.283, 5.054, 8.016], [-5.59, 2.873, 7.903], [-1.051, 1.226, 8.467], [-7.623, 4.105, 8.588], [-8.114, 1.268, 8.983], [-1.228, 4.042, 9.093], [-10.095, 0.018, 9.54], [-3.394, 2.343, 9.405], [-6.724, 0.02, 9.611], [-0.018, 5.489, 9.59], [-10.064, 3.145, 9.445], [-3.258, 5.47, 9.649], [-12.252, 1.498, 10.022], [-5.337, 4.251, 10.165], [-5.878, 1.508, 10.571], [-12.409, 4.225, 10.666], [-7.894, 2.744, 11.025], [-1.159, 0.358, 11.098], [-11.18, 2.786, 11.044], [-4.484, 2.745, 11.059], [-7.74, 5.142, 11.233], [-1.06, 2.769, 11.102], [-9.967, 1.344, 11.645], [-3.129, 4.01, 11.747], [-3.621, 1.247, 12.011], [-10.102, 4.101, 12.002], [-5.693, 0.088, 12.783], [-12.189, 2.48, 12.849], [-2.215, 0.032, 12.777], [-8.922, 5.46, 12.79], [-5.508, 3.125, 12.817], [-12.333, 5.499, 12.793], [-7.744, 1.492, 13.235], [-0.897, 4.168, 13.213], [-1.261, 1.546, 13.4], [-7.974, 4.125, 13.806], [-3.294, 2.862, 14.003], [-10.276, 0.179, 14.195], [-6.719, 2.828, 14.381], [-0.122, 2.754, 14.29], [-3.382, 5.335, 14.338], [-9.968, 2.631, 13.967], [-6.233, 0.42, 15.308], [-12.62, 5.347, 15.311], [-18.88, 7.405, 16.588], [-16.133, 8.371, 16.783], [-18.845, 4.552, 16.579], [-16.238, 5.627, 16.447], [-13.447, 6.782, 16.582], [-10.676, 7.999, 16.771], [-13.432, 9.48, 16.62], [-10.738, 5.317, 16.331], [-21.486, 6.222, 16.509], [-21.624, 8.989, 16.634], [-20.191, 8.155, 18.679], [-17.5, 9.266, 18.736], [-20.194, 5.404, 18.687], [-17.503, 6.451, 18.694], [-14.822, 7.576, 18.737], [-12.116, 8.774, 18.704], [-14.811, 4.89, 18.69], [-12.128, 5.973, 18.7], [-9.437, 7.051, 18.724], [-9.427, 4.38, 18.723], [-18.84, 7.339, 20.886], [-16.154, 8.44, 20.886], [-18.84, 4.585, 20.886], [-16.154, 5.686, 20.886], [-13.469, 6.788, 20.886], [-10.783, 7.89, 20.886], [-13.469, 9.542, 20.886], [-10.783, 5.136, 20.886], [-21.526, 6.237, 20.886], [-21.526, 8.991, 20.886], [-20.183, 8.165, 23.108], [-17.497, 9.266, 23.108], [-20.183, 5.411, 23.108], [-17.497, 6.513, 23.108], [-14.812, 7.614, 23.108], [-12.126, 8.716, 23.108], [-14.812, 4.86, 23.108], [-12.126, 5.962, 23.108], [-9.44, 7.064, 23.108], [-9.44, 4.31, 23.108]]}, "notes_on_the_results": {"warnings": ["This interface has reacted: the film has pulled 2 O out of place, breaking each one's shortest bond to the ceramic. So these works are not those of an intact interface.", "By PET-MAD's energies of known phases, these two would react, by 0.03 eV an atom. This is their contact before any new phase has grown."]}, "run_times": ["search of a film's placings with PET-MAD (100 atoms): 99 s on 16 vCPUs (Intel Xeon).", "r²SCAN+rVV10 relaxation of a slab, 6 runs (40 to 100 atoms): 25 to 787 s each on 16 vCPUs (AMD EPYC, Intel Xeon).", "r²SCAN+rVV10 levels of a slab (100 atoms): 57 s on 16 vCPUs (AMD EPYC)."]}